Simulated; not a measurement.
{"formula": "ScMn6Ge6", "space_group": "P6/mmm", "property": "phonon spectrum", "method": {"name": "harmonic phonons by finite displacements in r²SCAN", "program": "The DFT code for the forces and phonopy 4.13 for the interpolation, with our own scripts for the force constants and sums", "known_error": "In our tests on crystals that r²SCAN makes magnetic metals, the highest optical frequency at Γ, without any longitudinal shift, was typically 4% from the measured one and at worst 19% (12 crystals), but it gave a stable ferromagnet (hcp Co) a large imaginary mode in two programs."}, "notes": ["The force constants are from frozen waves at 8 distinct wavevectors, on a superlattice that is at least 16 Å across.", "The k-mesh stands for a supercell 41 Å across, and not the 48 or more that we aim at in a metal, to keep within our limits on one calculation's memory and time.", "The electrons are smeared by 0.15 eV, which weakens any anomaly that comes from the Fermi surface.", "The sums over the modes are given whether or not the crystal survives to each temperature, and leave out anharmonicity, thermal expansion, the electrons' part and the spins' part.", "The k-points can move a metal's low modes far: in our tests a denser mesh raised one by half in one metal, and made a large imaginary one real in another.", "An instability that the Fermi surface causes between the calculated wavevectors could be missed, as could a weak one to a uniform strain.", "The Debye temperature is that of a Debye spectrum with the same mean frequency, and can lie far from the usual one, which rests on the sound waves.", "The dispersion's lines are in the reciprocal axes of the conventional cell, and run from Γ up to the wave that doubles the primitive cell. A point with * is interpolated, which is least sure for the lowest branches, and can make a real mode imaginary.", "The remaining notes are on the crystal's structure and ground state.", "r²SCAN can give a metal moments that are too large, or that the real one lacks, and can choose the wrong order."], "values": {"has_imaginary_modes": false, "highest_frequency_cm-1": 344, "optical_frequencies_at_gamma_cm-1": [115, 115, 120, 120, 124, 124, 126, 149, 149, 162, 162, 184, 184, 194, 194, 199, 201, 202, 215, 216, 216, 218, 235, 235, 239, 248, 265, 281, 281, 283, 283, 285, 285, 314, 325, 344], "frequencies_at_zone_boundary_cm-1": {"A": [62, 62, 76, 76, 120, 120, 128, 129, 132, 132, 137, 137, 148, 148, 162, 172, 189, 189, 190, 190, 195, 203, 217, 217, 217, 217, 260, 260, 266, 266, 281, 281, 284, 284, 284, 291, 297, 332, 340], "M": [106, 106, 108, 120, 125, 126, 126, 135, 141, 143, 148, 156, 156, 156, 161, 162, 174, 193, 199, 204, 211, 213, 224, 225, 226, 232, 233, 248, 255, 260, 265, 268, 285, 285, 288, 290, 306, 321, 332], "L": [111, 111, 112, 116, 117, 124, 127, 130, 144, 145, 146, 155, 156, 163, 166, 173, 173, 176, 199, 201, 201, 204, 212, 218, 228, 228, 251, 257, 263, 263, 265, 268, 269, 269, 284, 295, 308, 325, 331]}, "dispersion_cm-1": {"(ζ, 0, 0)": {"ζ = 0": [0, 0, 0, 115, 115, 120, 120, 124, 124, 126, 149, 149, 162, 162, 184, 184, 194, 194, 199, 201, 202, 215, 216, 216, 218, 235, 235, 239, 248, 265, 281, 281, 283, 283, 285, 285, 314, 325, 344], "ζ = 1/4": [63, 66, 99, 110, 118, 124, 127, 131, 132, 142, 147, 150, 156, 157, 179, 186, 191, 195, 202, 204, 206, 210, 211, 214, 218, 223, 233, 249, 264, 269, 269, 277, 277, 284, 286, 288, 310, 321, 341], "ζ = 1/2": [106, 106, 108, 120, 125, 126, 126, 135, 141, 143, 148, 156, 156, 156, 161, 162, 174, 193, 199, 204, 211, 213, 224, 225, 226, 232, 233, 248, 255, 260, 265, 268, 285, 285, 288, 290, 306, 321, 332]}, "(ζ, ζ, 0)": {"ζ = 0": [0, 0, 0, 115, 115, 120, 120, 124, 124, 126, 149, 149, 162, 162, 184, 184, 194, 194, 199, 201, 202, 215, 216, 216, 218, 235, 235, 239, 248, 265, 281, 281, 283, 283, 285, 285, 314, 325, 344], "ζ = 1/3*": [110, 115, 119, 121, 121, 126, 126, 139, 139, 145, 147, 147, 150, 150, 168, 186, 186, 199, 199, 208, 208, 214, 214, 214, 220, 233, 233, 235, 247, 263, 263, 266, 282, 294, 294, 303, 303, 315, 315], "ζ = 1/2": [106, 106, 108, 120, 125, 126, 126, 135, 141, 143, 148, 156, 156, 156, 161, 162, 174, 193, 199, 204, 211, 213, 224, 225, 226, 232, 233, 248, 255, 260, 265, 268, 285, 285, 288, 290, 306, 321, 332]}, "(0, 0, ζ)": {"ζ = 0": [0, 0, 0, 115, 115, 120, 120, 124, 124, 126, 149, 149, 162, 162, 184, 184, 194, 194, 199, 201, 202, 215, 216, 216, 218, 235, 235, 239, 248, 265, 281, 281, 283, 283, 285, 285, 314, 325, 344], "ζ = 1/4*": [35, 35, 68, 98, 98, 119, 119, 133, 133, 137, 147, 147, 149, 149, 182, 186, 186, 193, 193, 197, 201, 203, 205, 216, 216, 232, 245, 245, 269, 276, 278, 278, 281, 281, 285, 285, 309, 329, 343], "ζ = 1/2": [62, 62, 76, 76, 120, 120, 128, 129, 132, 132, 137, 137, 148, 148, 162, 172, 189, 189, 190, 190, 195, 203, 217, 217, 217, 217, 260, 260, 266, 266, 281, 281, 284, 284, 284, 291, 297, 332, 340]}}, "density_of_states": {"bin_width_cm-1": 20, "percent_of_modes": [0, 0, 0, 1, 2, 8, 10, 13, 5, 9, 14, 5, 5, 12, 7, 4, 4, 0]}, "mean_frequency_cm-1": 201, "mean_frequency_by_element_cm-1": {"Sc": 199, "Mn": 234, "Ge": 169}, "debye_temperature_of_the_mean_frequency_K": 386, "widest_gap_cm-1": 0, "zero_point_energy_meV_per_atom": 37.5, "vibrational_free_energy_meV_per_atom": {"50 K": 37, "100 K": 35, "200 K": 21, "298 K": -4, "600 K": -121, "1000 K": -336}, "vibrational_entropy_J_per_K_mol_atoms": {"50 K": 1.5, "100 K": 7.4, "200 K": 19.5, "298 K": 28.3, "600 K": 44.9, "1000 K": 57.5}, "isochoric_heat_capacity_J_per_K_mol_atoms": {"50 K": 4.4, "100 K": 13.3, "200 K": 20.8, "298 K": 22.9, "600 K": 24.4, "1000 K": 24.8}, "isochoric_specific_heat_at_298_K_J_per_g_K": 0.367, "mean_on_site_force_constant_N_per_m": {"Sc": 113, "Mn": 190, "Ge": 138}, "rms_displacement_along_one_axis_at_298_K_Å": {"Sc": 0.077, "Mn": 0.062, "Ge": 0.072}, "rms_displacement_along_one_axis_at_0_K_Å": {"Sc": 0.046, "Mn": 0.038, "Ge": 0.039}, "rms_displacement_by_axis_at_298_K_Å": {"Sc": {"c": 0.074, "perpendicular to c": 0.078}, "Mn": {"c": 0.064, "perpendicular to c": 0.061}, "Ge": {"c": 0.06, "perpendicular to c": 0.077}}}, "structure": {"cell": {"a": 5.125, "c": 8.086}, "sites": [["Sc", "1a", 0, 0, 0], ["Mn", "6i", 0.5, 0, 0.2502], ["Ge", "2c", "1/3", "2/3", 0], ["Ge", "2d", "1/3", "2/3", 0.5], ["Ge", "2e", 0, 0, 0.3388]], "relaxed_in": "r²SCAN", "starting_structure": "a measured one from the Crystallography Open Database"}, "ground_state": {"method": "r²SCAN", "program": "dft", "energy_above_hull_meV_per_atom": 3, "magnetic_order": "antiferromagnetic"}, "notes_on_the_results": {"notes": ["The zone's boundary is listed only where a wave doubles the cell. The softest mode there has 64% of its kinetic energy on Ge and 36% on Mn, and moves the atoms mostly perpendicular to c. Ge moves furthest.", "The spectrum has no gap wider than 6 cm⁻¹.", "The forces are those of its calculated antiferromagnetic order at 0 K."]}, "run_times": {"this_property": ["r²SCAN single point, 29 runs (spin-polarised): from 32 s (26 atoms, 192 k-points) to 9.5 min (52 atoms, 96 k-points) on 16 vCPUs, summing to 2.0 h.", "r²SCAN single point, 24 runs (104 atoms, 48 k-points, spin-polarised): 7.1 to 14 min each on 32 vCPUs, summing to 3.5 h.", "phonopy, phonon spectrum and thermal properties from given force constants (13 atoms): 2 s on 4 vCPUs (Intel Xeon).", "phonopy, phonon density of states from given force constants (13 atoms): 2 s on 4 vCPUs (Intel Xeon).", "phonopy, phonon dispersion from given force constants (13 atoms): 2 s on 4 vCPUs (Intel Xeon).", "Together these used 144 vCPU-hours."]}}